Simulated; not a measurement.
{"formula": "Zr4O5N2", "space_group": "I4cm", "property": "Seebeck coefficient against doping and temperature", "of": {"carriers": "holes"}, "method": {"name": "Boltzmann equation at a constant relaxation time, on HSE06's bands with spin–orbit coupling, as our own script fitted them to its levels and r²SCAN's", "program": "The DFT code and BoltzTraP2 26.3.1", "known_error": "In our only tests with gaps over 1 eV in r²SCAN, on three oxides and TiCoSb, whose gaps reach 2.2 eV, it fell short of all 14 measured coefficients, typically by a third."}, "notes": ["BoltzTraP2 interpolated the bands from 56 k-points that symmetry leaves distinct, and misses further points near the edges by about 1 meV.", "Each mass is that of one parabolic band with as many holes and the same conductivity or Seebeck coefficient.", "The values without an axis are for grains of all orientations side by side.", "While one sign of carrier conducts, the coefficient depends on how the relaxation time changes with energy, and not on its length. The second set of values has scattering in proportion to the density of states, which in doped crystals missed measurements by more, nearly always falling short, and sometimes had the wrong sign.", "The highest power factor is sought among the dopings of 10¹⁷ to 10²¹ per cm³ that give the coefficient the carriers' own sign, and leave the Fermi level within 0.5 eV of the gap.", "Doping only moves the Fermi level in the static crystal's bands, which is crude at 10²¹ per cm³. Phonon drag and polarons are left out, and whether the crystal can be so doped or so heated isn't calculated.", "The remaining notes are on the crystal's structure and ground state.", "The gap in r²SCAN is typically 20 to 30% too narrow, by our tests."], "caution": "The crystal's structure or ground state is in some doubt; see the notes after the results.", "values": {"net_doping_per_cm3": [1e+18, 1e+19, 1e+20, 1e+21], "seebeck_coefficient_microvolt_per_K": {"300 K": [662, 464, 270, 98], "600 K": [731, 533, 335, 138], "900 K": [755, 557, 358, 156]}, "seebeck_coefficient_with_scattering_by_density_of_states_microvolt_per_K": {"300 K": [605, 408, 219, 89], "600 K": [705, 507, 312, 130], "900 K": [742, 544, 346, 150]}, "seebeck_coefficient_by_axis_microvolt_per_K": {"a": {"300 K": [646, 448, 254, 87], "600 K": [725, 527, 330, 142], "900 K": [762, 563, 365, 169]}, "c": {"300 K": [669, 471, 277, 102], "600 K": [734, 536, 337, 137], "900 K": [753, 554, 356, 150]}}, "conductivity_over_relaxation_time_1e18_per_ohm_m_s": {"300 K": [0.015, 0.15, 1.5, 14], "600 K": [0.014, 0.14, 1.4, 13], "900 K": [0.012, 0.12, 1.2, 11]}, "conductivity_over_relaxation_time_by_axis_1e18_per_ohm_m_s": {"a": {"300 K": [0.0073, 0.073, 0.7, 5.5], "600 K": [0.0058, 0.058, 0.57, 5.0], "900 K": [0.005, 0.05, 0.5, 4.6]}, "c": {"300 K": [0.032, 0.32, 3.2, 31], "600 K": [0.029, 0.29, 2.9, 28], "900 K": [0.026, 0.26, 2.5, 23]}}, "fermi_level_below_the_valence_band_top_eV": {"300 K": [-0.13, -0.07, -0.01, 0.09], "600 K": [-0.32, -0.2, -0.08, 0.07], "900 K": [-0.53, -0.35, -0.17, 0.04]}, "conductivity_mass_in_electron_masses": {"300 K": [1.8, 1.8, 1.8, 2.0], "600 K": [2.1, 2.1, 2.1, 2.2], "900 K": [2.4, 2.4, 2.4, 2.6]}, "seebeck_mass_in_electron_masses": {"300 K": [3.7, 3.7, 3.7, 3.5], "600 K": [3.2, 3.2, 3.1, 2.7], "900 K": [2.5, 2.5, 2.5, 2.1]}, "highest_power_factor_over_relaxation_time_1e10_W_per_m_K2_s": {"300 K": 16, "600 K": 26, "900 K": 28}, "doping_at_that_power_factor_per_cm3": {"300 K": 5e+20, "600 K": 6e+20, "900 K": 7e+20}, "seebeck_coefficient_at_that_power_factor_microvolt_per_K": {"300 K": 151, "600 K": 178, "900 K": 190}, "gap_of_these_bands_eV": 3.59}, "structure": {"cell": {"a": 10.21, "c": 10.089}, "sites": [["Zr", "4a", 0, 0, 0], ["Zr", "4b", 0.5, 0, 0.0346], ["Zr", "8c", 0.229, 0.729, 0.0233], ["Zr", "16d", 0.0297, 0.2443, 0.2508], ["O", "8c", 0.122, 0.622, 0.1802], ["O", "16d", 0.1036, 0.137, 0.6262], ["O", "16d", 0.1169, 0.1495, 0.8808], ["N", "8c", 0.1105, 0.6105, 0.8914], ["N", "8c", 0.1365, 0.6365, 0.6127]], "relaxed_in": "r²SCAN", "starting_structure": "a calculated one from the Materials Project"}, "ground_state": {"method": "r²SCAN", "program": "dft", "energy_above_hull_meV_per_atom": 1, "magnetic_order": "none"}, "notes_on_the_results": {"notes": ["The bands are r²SCAN's, corrected by a fit to HSE06's own levels at 34 k-points. Near the edges the fit misses a point that is left out of it by about 1 meV, on average.", "The bands have a gap of 3.59 eV, against a gap of 2.76 eV in r²SCAN with spin–orbit coupling.", "Within 0.3 eV of their top, the valence bands have maxima at the zone-boundary point k = (1, 0, 0) (one valley, shared by 2 bands). Here k is in the reciprocal axes of the conventional cell. Valleys with a barrier of under 15 meV between them count as one.", "The remaining notes are on the crystal's structure and ground state.", "Learned potentials relaxed some other structures of this formula and put them higher, and DFT didn't calculate them, so one may still be lower."]}, "run_times": {"this_property": ["r²SCAN+SOC single point with band energies, 5 runs (44 atoms, 3×3×3 k-mesh): from 21 s (bands at 3 k-points) to 91 s (bands at 13 k-points) on 16 vCPUs, summing to 5.0 min.", "Gaussian-process model of a hybrid's correction to the bands, 3 runs: 1 to 3 s each on 4 vCPUs (AMD EPYC), summing to 6 s.", "HSE06+SOC single point with band energies, 5 runs (44 atoms, 2×2×2 k-mesh, bands at 6 k-points, light settings): 3.7 to 9.9 min each on 32 vCPUs (Intel Xeon), summing to 34 min.", "BoltzTraP2, band interpolation and Boltzmann transport (44 atoms, 46 bands, 56 irreducible k-points): 10 s on 4 vCPUs (AMD EPYC).", "BoltzTraP2, band interpolation and search for valleys (44 atoms, 46 bands, 56 irreducible k-points): 3 s on 4 vCPUs (AMD EPYC).", "Together these used 19 vCPU-hours."]}}